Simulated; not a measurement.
{"property": "hyperfine couplings of a paramagnetic defect, as ESR and ENDOR would see them", "host": "diamond", "formula": "C", "defect": "Ga on a site of C", "symbol": "Ga_C", "charge": 1, "spin_S": "1", "method": "Every coupling is calculated by DFT, and not measured, in the plane-wave PAW program VASP 6.6.1 (a patched build), with the tensors as in Szász, Hornos, Marsman and Gali (Phys. Rev. B 88, 075202). Each is under its method's name: the screened hybrid HSE06; DD-PBE0, an unscreened hybrid with a share of 1/ε∞ = 0.173 of exact exchange (with ε∞ from r²SCAN in our DFT code); the meta-GGA r²SCAN; or the GGA PBEsol. With less exact exchange a trapped carrier tends to spread further. The cell has 216 sites, on r²SCAN's lattice from our DFT code, with the Γ point alone, a cutoff of 405 eV and the PAW files C and Ga_d_GW. The starting structure and the spin came from an earlier search over sites, shapes and spins, in r²SCAN and HSE06 in our DFT code. HSE06 relaxed it at that spin, aiming at forces under 0.05 eV/Å. Each method was then made self-consistent at that one structure and spin, from HSE06's orbitals. The contact term includes VASP's perturbative term for the core's polarisation at C, which VASP finds with a GGA's potential in every method. It leaves out the frozen core's polarisation at Ga. The calculation is scalar-relativistic, with no spin–orbit coupling, and so has no g shift and no orbital term. It has no vibrations either. Nuclear spins, moments and abundances are from EasySpin's table, after Stone (IAEA INDC(NDS)-0658 and 0650).", "lab_check": "For nuclei other than transition-metal guests' own, the method passed its check against 73 measured couplings of 45 centres: HSE06's median error in a coupling's size was 7%, with 65 within 30%. DD-PBE0's was 7%, r²SCAN's 10% and PBEsol's 19%. HSE06's median error in 16 measured quadrupole couplings' sizes was 8%, and 58 of 71 centres had the point group of their source's model. Signs weren't checked, and many of the measured values were read from abstracts or from others' tables. Another 8 measured centres have no finished calculation.", "known_error": "In tests in HSE06 on a few centres, the largest coupling of the atom with the most spin changed by up to 7% in a cell twice as large (5 centres, in SiC, AlN, Si₃N₄ and HfO₂), by up to 3% with a higher cutoff and finer grids (9 centres), and by under 1% when relaxed further (10). In the first two of those tests, weaker couplings changed by up to 11% and 6%. All of those were at the Γ point. For five more centres in smaller cells of InGaZnO₄, In₂O₃ and ZnO, three of them at a mean-value point, the higher cutoff and finer grids changed none by over 4%. In narrower gaps the spin reaches further, and the errors are larger: for Se⁺ in Si, in PBEsol, 512 sites on a mesh changed the nearest Si's coupling by about 20%, and a weaker one by over a factor of two. Each PAW file was tested on a few small radicals or free ions, against all-electron X2C in PySCF in the same functional, with the coupling's operator by our own code. Each isotope below has VASP's error in a for the worst test with s-like spin, and for the worst with pure p or d spin, whose a comes from polarisation alone, where there was such a test. Those errors are percentages of the all-electron HSE06 value, and a positive one lies on the side away from zero. With p or d spin, much of r²SCAN's and PBEsol's difference from HSE06 in a is this error in the core's treatment, so b and the atoms' spins compare the functionals more fairly. The field gradients weren't tested in that way. Quadrupole couplings of B, Zn, Ga, Ge and In may be somewhat off. Searching 47 defects again, with three times the random moves, found a state that was over 0.1 eV lower at 5 of their 154 stable charges (3%), all in oxides.", "definitions": "Couplings are for H = S·A·I, with the state's whole spin S, and include the sign of the isotope's magnetic moment. The isotropic part a is the contact term. The axial part b is half of the dipolar principal value of largest size, so an axial tensor has a + 2b along its axis and a − b across it. At g = 2, 28.0 MHz splits a line by 1 mT. Vzz is the electric field gradient's principal value of largest size, and η is |Vxx − Vyy|/|Vzz|. In the methods other than HSE06, b and Vzz are from the principal values whose axes lie nearest to HSE06's. An atom's spin is the net spin, in electrons, of all the space that is nearer to it than to any other atom, so a vacancy's is shared among its neighbours. The parts by angular momentum are those within its PAW sphere, which misses much of a diffuse orbital and can take in some of a neighbour's. Places are in Å from the defect's middle. They and the axes are in the Cartesian frame of the primitive cell below. A small v is a vacancy.", "notes": ["Another state, with S = 0, was relaxed too, and in HSE06 lies 0.13 eV above this one.", "In HSE06 14% of the net spin lies on the half of the cell's atoms that are furthest from the defect and from its main spins, so its couplings probably depend on the cell's size."], "structure_in_HSE06": {"in_words": "One Ga lies on a 4-fold site of C, with 4 C at 1.76 to 1.82 Å.", "atoms_as_element_x_y_z_spin": ["Ga 0.00 0.00 0.00 0.14", "C 1.02 -1.02 -1.02 0.01", "C -1.07 1.07 -1.01 0.25", "C 1.01 1.07 1.07 0.25", "C -1.07 -1.01 1.07 0.25"]}, "spin_on_all_atoms_by_element": {"HSE06": {"C": 1.86, "Ga": 0.14}, "DD-PBE0": {"C": 1.87, "Ga": 0.13}, "r²SCAN": {"C": 1.89, "Ga": 0.11}, "PBEsol": {"C": 1.89, "Ga": 0.11}}, "isotopes": {"⁶⁹Ga": {"I": "3/2", "γ/2π_MHz/T": 10.248, "Q_barn": 0.171, "natural_abundance_percent": 60.108, "tests_on_radicals": {"with s-like spin": {"all_electron_a_in_HSE06_MHz": 1783, "VASP's_error_percent": {"HSE06": -1, "r²SCAN": -3, "PBEsol": 0}}, "with pure p spin": {"all_electron_a_in_HSE06_MHz": -310, "VASP's_error_percent": {"HSE06": 22, "r²SCAN": 31, "PBEsol": 5}}, "VASP's_error_in_b_in_HSE06_percent": -2}}, "¹³C": {"I": "1/2", "γ/2π_MHz/T": 10.708, "natural_abundance_percent": 1.07, "tests_on_radicals": {"with s-like spin": {"all_electron_a_in_HSE06_MHz": 288, "VASP's_error_percent": {"HSE06": 1, "r²SCAN": 9, "PBEsol": 5}}, "with pure p spin": {"all_electron_a_in_HSE06_MHz": 83.2, "VASP's_error_percent": {"HSE06": 5, "r²SCAN": 40, "PBEsol": 19}}, "VASP's_error_in_b_in_HSE06_percent": 3}}}, "about_the_shells": "No symmetry was imposed on the runs. The approximate point group has those of the crystal's operations that keep the nearby atoms within 0.07 Å (0.2 Å in a flexible network, if its bonds match), and the main spins and their couplings within 15%, in HSE06 or on a mesh if one was run. Spins and tensors are averaged over it, since the supercell and its k-point often have less symmetry than the defect. Where they split like nuclei by more than that, the group found is too low. A shell is the nuclei of one element that lie about as far from the defect's middle and whose principal values match within about 5% of the largest, by symmetry or by chance. Its values are their mean, and its place, neighbours and axis are those of one of them. Only the defect's own atoms, those with the most spin and the most strongly coupled are given, and none that lies nearly as close to the defect's image in the next cell. The values are for one frozen structure, whose spin can be gathered on fewer atoms than ESR finds. A real centre that hops or tunnels between like distortions shows their average, and one on another of the host's sites may differ.", "approximate_point_group": "C3v", "shells": [{"nucleus": "⁶⁹Ga", "count": 1, "role": "the defect's own", "place_Å": "0.00 0.00 0.00", "from_the_nearest_atom_with_the_most_spin_Å": 1.82, "neighbours": "4 C at 1.76 to 1.82 Å", "spin_on_each_atom": {"HSE06": 0.138, "DD-PBE0": 0.131, "r²SCAN": 0.112, "PBEsol": 0.113}, "spin_in_its_sphere_in_HSE06": {"s": -0.011, "p": 0.203, "d": 0.055}, "isotropic_a_MHz": {"HSE06": -151, "DD-PBE0": -125, "r²SCAN": -101}, "axial_b_MHz": {"HSE06": -35.8, "DD-PBE0": -33.3, "r²SCAN": -28.0, "PBEsol": -26.6}, "principal_values_in_HSE06_MHz": [-223, -115, -115], "axis_of_b_in_HSE06": "0.58 -0.58 -0.58", "quadrupole_coupling_eQVzz/h_MHz": {"HSE06": -73.5, "DD-PBE0": -69.1, "r²SCAN": -61.4, "PBEsol": -57.5}, "η_in_HSE06": 0.0}, {"nucleus": "¹³C", "count": 3, "role": "the one with the most spin in HSE06", "place_Å": "-1.07 1.07 -1.01", "neighbours": "3 C at 1.49 to 1.51 Å and 1 Ga at 1.82 Å", "spin_on_each_atom": {"HSE06": 0.245, "DD-PBE0": 0.225, "r²SCAN": 0.196, "PBEsol": 0.172}, "spin_in_its_sphere_in_HSE06": {"s": 0.009, "p": 0.166}, "isotropic_a_MHz": {"HSE06": 14.0, "DD-PBE0": 11.3, "r²SCAN": 15.4, "PBEsol": 5.69}, "core's_part_of_a_in_HSE06_MHz": -18.2, "axial_b_MHz": {"HSE06": 14.9, "DD-PBE0": 13.7, "r²SCAN": 12.1, "PBEsol": 10.1}, "principal_values_in_HSE06_MHz": [43.9, -1.75, -0.07], "axis_of_b_in_HSE06": "0.54 -0.54 0.64"}, {"nucleus": "¹³C", "count": 6, "place_Å": "-2.72 0.92 -2.68", "from_the_nearest_atom_with_the_most_spin_Å": 2.35, "neighbours": "4 C at 1.53 to 1.54 Å", "spin_on_each_atom": {"HSE06": 0.037, "DD-PBE0": 0.035, "r²SCAN": 0.034, "PBEsol": 0.031}, "spin_in_its_sphere_in_HSE06": {"s": 0.003, "p": 0.027}, "isotropic_a_MHz": {"HSE06": 6.59, "DD-PBE0": 5.94, "r²SCAN": 6.84, "PBEsol": 4.47}, "core's_part_of_a_in_HSE06_MHz": -2.83, "axial_b_MHz": {"HSE06": 2.64, "DD-PBE0": 2.51, "r²SCAN": 2.36, "PBEsol": 2.07}, "principal_values_in_HSE06_MHz": [11.9, 4.12, 3.78], "axis_of_b_in_HSE06": "0.61 -0.43 0.67"}, {"nucleus": "¹³C", "count": 3, "place_Å": "-2.73 2.73 -0.87", "from_the_nearest_atom_with_the_most_spin_Å": 2.34, "neighbours": "4 C at 1.52 to 1.55 Å", "spin_on_each_atom": {"HSE06": 0.031, "DD-PBE0": 0.029, "r²SCAN": 0.028, "PBEsol": 0.026}, "spin_in_its_sphere_in_HSE06": {"s": 0.002, "p": 0.023}, "isotropic_a_MHz": {"HSE06": 5.79, "DD-PBE0": 5.2, "r²SCAN": 6.01, "PBEsol": 3.83}, "core's_part_of_a_in_HSE06_MHz": -2.39, "axial_b_MHz": {"HSE06": 2.23, "DD-PBE0": 2.13, "r²SCAN": 2.01, "PBEsol": 1.75}, "principal_values_in_HSE06_MHz": [10.3, 3.56, 3.55], "axis_of_b_in_HSE06": "0.59 -0.59 0.55"}, {"nucleus": "¹³C", "count": 3, "place_Å": "-1.84 1.84 0.01", "from_the_nearest_atom_with_the_most_spin_Å": 1.49, "neighbours": "4 C at 1.49 to 1.56 Å", "spin_on_each_atom": {"HSE06": 0.009, "DD-PBE0": 0.01, "r²SCAN": 0.009, "PBEsol": 0.013}, "spin_in_its_sphere_in_HSE06": {"s": -0.001, "p": 0.005}, "isotropic_a_MHz": {"HSE06": -5.18, "DD-PBE0": -4.49, "r²SCAN": -3.8, "PBEsol": -2.87}, "core's_part_of_a_in_HSE06_MHz": -0.67, "axial_b_MHz": {"HSE06": 1.19, "DD-PBE0": 1.15, "r²SCAN": 1.04, "PBEsol": 0.99}, "principal_values_in_HSE06_MHz": [-6.4, -6.34, -2.81], "axis_of_b_in_HSE06": "-0.62 0.62 -0.48"}, {"nucleus": "¹³C", "count": 6, "place_Å": "-1.83 0.03 -1.79", "from_the_nearest_atom_with_the_most_spin_Å": 1.51, "neighbours": "4 C at 1.51 to 1.56 Å", "spin_on_each_atom": {"HSE06": 0.024, "DD-PBE0": 0.024, "r²SCAN": 0.021, "PBEsol": 0.024}, "spin_in_its_sphere_in_HSE06": {"p": 0.015}, "isotropic_a_MHz": {"HSE06": -3.57, "DD-PBE0": -3.12, "r²SCAN": -2.1, "PBEsol": -1.95}, "core's_part_of_a_in_HSE06_MHz": -1.83, "axial_b_MHz": {"HSE06": 1.82, "DD-PBE0": 1.74, "r²SCAN": 1.6, "PBEsol": 1.45}, "principal_values_in_HSE06_MHz": [-6.1, -4.69, 0.08], "axis_of_b_in_HSE06": "0.67 0.01 0.74"}, {"nucleus": "¹³C", "count": 1, "place_Å": "1.02 -1.02 -1.02", "from_the_nearest_atom_with_the_most_spin_Å": 2.95, "neighbours": "3 C at 1.51 Å and 1 Ga at 1.76 Å", "spin_on_each_atom": {"HSE06": 0.008, "DD-PBE0": 0.009, "r²SCAN": 0.009, "PBEsol": 0.013}, "spin_in_its_sphere_in_HSE06": {"s": -0.001, "p": 0.006}, "isotropic_a_MHz": {"HSE06": -4.2, "DD-PBE0": -3.67, "r²SCAN": -2.67, "PBEsol": -2.24}, "core's_part_of_a_in_HSE06_MHz": -0.69, "axial_b_MHz": {"HSE06": -0.65, "DD-PBE0": -0.64, "r²SCAN": -0.69, "PBEsol": -0.59}, "principal_values_in_HSE06_MHz": [-5.5, -3.55, -3.55], "axis_of_b_in_HSE06": "-0.58 0.58 0.58"}, {"nucleus": "¹³C", "count": 6, "place_Å": "-0.02 -3.55 3.59", "from_the_nearest_atom_with_the_most_spin_Å": 3.73, "neighbours": "4 C at 1.53 to 1.54 Å", "spin_on_each_atom": {"HSE06": 0.011, "DD-PBE0": 0.011, "r²SCAN": 0.012, "PBEsol": 0.012}, "spin_in_its_sphere_in_HSE06": {"s": 0.001, "p": 0.008}, "isotropic_a_MHz": {"HSE06": 1.24, "DD-PBE0": 1.11, "r²SCAN": 1.42, "PBEsol": 0.83}, "core's_part_of_a_in_HSE06_MHz": -0.91, "axial_b_MHz": {"HSE06": 0.95, "DD-PBE0": 0.93, "r²SCAN": 0.95, "PBEsol": 0.85}, "principal_values_in_HSE06_MHz": [3.14, 0.35, 0.23], "axis_of_b_in_HSE06": "-0.18 0.72 -0.67"}], "zero_field_splitting": {"about": "It's for H = D(Sz² − S(S+1)/3) + E(Sx² − Sy²), and has only the electrons' magnetic dipole interaction, in one spin-polarised determinant. That leaves out spin–orbit coupling, which matters beside heavier atoms, or where two spins share one atom or a diatomic. It isn't corrected for spin contamination, which can change it by tens of per cent. A D or an E under about 150 MHz can be wholly the supercell's, and where E is near D/3, D's sign means little. Unless symmetry makes it zero, a small E beside a large D is rough, and is given only as a bound. It missed its check against 8 measured centres in diamond, SiC and h-BN: HSE06's median error in D's size was 42%, with 6 too large, and PBEsol's was 23%.", "D_MHz": {"HSE06": 1323, "DD-PBE0": 1202, "r²SCAN": 1005, "PBEsol": 919}, "size_of_E_MHz": {"HSE06": 0, "DD-PBE0": 0, "r²SCAN": 0, "PBEsol": 0}, "axis_in_HSE06": "0.58 -0.58 -0.58"}, "agreement_between_methods": {"about": "Each is against HSE06. The overlap is 1 − Σ|s − s′|/Σ(|s| + |s′|) over all atoms, and is 1 where their spins are the same. The counts and the mean are over the shells above that have a principal value of 5 MHz or more in HSE06, and the mean is of the changes' sizes, in the principal value whose axis lies nearest to that of HSE06's largest.", "DD-PBE0": {"overlap_of_the_atoms'_spins": 0.96, "shells_with_the_same_sign_of_a": "7 of 7", "same_strongest_shell": true, "mean_change_in_the_largest_principal_value_percent": 10}, "r²SCAN": {"overlap_of_the_atoms'_spins": 0.89, "shells_with_the_same_sign_of_a": "7 of 7", "same_strongest_shell": true, "mean_change_in_the_largest_principal_value_percent": 17}, "PBEsol": {"overlap_of_the_atoms'_spins": 0.85, "shells_with_the_same_sign_of_a": "7 of 7", "same_strongest_shell": true, "mean_change_in_the_largest_principal_value_percent": 37}}, "host_crystal": {"space_group": "Fd-3m", "primitive_cell_Å": ["0.0000 1.7799 -1.7799", "-1.7799 -1.7799 0.0000", "0.0000 1.7799 1.7799"], "supercell_matrix": [[-3, 0, 3], [-3, 0, -3], [-3, -6, -3]], "nearest_image_Å": 10.7}, "run_times": ["a rough start in PBEsol or PBEsol+U, an HSE06 relaxation, and the couplings in HSE06 and then in the three other methods, in VASP (216 atoms): 3,213 s on 16 vCPUs (Intel Xeon).", "a rough start in PBEsol or PBEsol+U and an HSE06 relaxation of the other state, in VASP (216 atoms): 1,999 s on 16 vCPUs (Intel Xeon)."]}